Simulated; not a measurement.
{"formula": "LuHI2", "space_group": "P6_3/mmc", "property": "effective masses", "method": {"name": "r²SCAN+rVV10 without spin–orbit coupling or phonons, as the bare bands' conductivity masses, averaged over each edge's carriers at 300 K", "program": "The DFT code and BoltzTraP2 26.3.1", "known_error": "In our tests against HSE06 with spin–orbit coupling, r²SCAN's mean masses were 8% off for the electrons of 12 semiconductors and 13% off for the holes of nine, which were mostly too light."}, "notes": ["A carrier's mass is the harmonic mean over directions.", "The distance to the next band is the least at one k-point, among the states within 0.1 eV of the edge.", "Spin–orbit coupling on its heavy atoms can change the masses markedly.", "Coordinates of k are in the reciprocal axes of the conventional cell.", "The remaining notes are on the crystal's structure and ground state.", "The gap of a halide in r²SCAN+rVV10 is typically 25 to 35% too narrow, by our tests.", "With spin–orbit coupling a gap in r²SCAN+rVV10 is usually too narrow, so it needn't be nearer the real one than the gap without."], "values": {"electron_mass_mₑ": 0.71, "electron_masses_by_direction_mₑ": {"in the ab plane": 1.1, "along c": 0.41}, "electron_density_of_states_mass_mₑ": 3.1, "effective_density_of_conduction_states_at_300_K_per_cm3": 1.4e+20, "conduction_bottom_at": "near k = (0.21, 0, 0)", "distance_to_the_next_conduction_band_eV": 0.48, "hole_mass_mₑ": 0.94, "hole_masses_by_direction_mₑ": {"in the ab plane": 1.3, "along c": 0.63}, "hole_density_of_states_mass_mₑ": 1.6, "effective_density_of_valence_states_at_300_K_per_cm3": 5.1e+19, "valence_top_at": "near k = (0.03, 0, 0)", "distance_to_the_next_valence_band_eV": 0.29}, "structure": {"cell": {"a": 3.9, "c": 15.384}, "sites": [["Lu", "2b", 0, 0, 0.25], ["H", "2c", "1/3", "2/3", 0.25], ["I", "4f", "1/3", "2/3", 0.6148]], "relaxed_in": "r²SCAN+rVV10", "starting_structure": "a calculated one from the Alexandria database"}, "ground_state": {"method": "r²SCAN+rVV10", "program": "dft", "energy_above_hull_meV_per_atom": 0, "magnetic_order": "none"}, "run_times": {"this_property": ["r²SCAN+rVV10 single point with band energies, 2 runs (8 atoms, 72 k-points): 11 s (bands at 2 k-points) and 14 s (bands at 32 k-points) on 4 vCPUs (Intel Xeon).", "r²SCAN+rVV10 single point with band energies, 5 runs (8 atoms, 72 k-points): from 8 s (bands at 231 k-points) to 15 s (bands at 126 k-points) on 16 vCPUs (Intel Xeon), summing to 59 s.", "BoltzTraP2, band interpolation and Boltzmann transport (8 atoms, 8 bands, 593 irreducible k-points): 31 s on 4 vCPUs (AMD EPYC).", "Together these used 19 vCPU-minutes."]}}